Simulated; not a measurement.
{"series": "surface segregation, as the cover changes (dopant: Al; crystal: Ge; face: (110))", "what_changes": "the cover", "about": "These values are gathered from the members' own records, and the series may have further members that aren't given here. A pair of members is compared in the methods that have both. The methods disagree on it if two put it in opposite orders, each by more than any stated margin, and it's otherwise too close to tell if one is within that margin. Signs are counted likewise. A percentage is null where the mean size is within the margin. Agreement between methods doesn't show that they're right.", "quantities": [{"quantity": "the segregation energy from a deep layer to the lowest site in the outermost layer of the atoms that it replaces, with any cover left in place, in eV", "methods_and_checks": ["Plane-wave PAW DFT on slabs in the DFT code, with no zero-point terms. The structures were relaxed with r²SCAN+rVV10, and any other method is a single point on those. This sort of step missed our check against measurements. Against 6 measured segregation enthalpies on Si(001) and Ge(001), r²SCAN+rVV10 was off by 0.29 eV on average (53% of their mean size), and too low in 4. On the same structures the error was 0.30 eV (53%) in HSE06-D3(BJ), 0.26 eV (47%) in rev-vdW-DF2, 0.28 eV (51%) in RPBE. Of 9 differences over 0.3 eV between those cases, r²SCAN+rVV10 had the right sign in 8, and was off by 0.39 eV (72%) on average. The references are all one laboratory's, from growth that may not have reached equilibrium, and no compound was checked. RPBE has no dispersion term, so can put a state that dispersion binds, as it does a large adsorbed molecule, far too high. The methods' agreement is therefore also counted without it. "], "members": [{"member": "Cl", "note": "Its own record lists a doubt. The program warned of one of its states in HSE06-D3(BJ).", "r²SCAN+rVV10": -0.78, "HSE06-D3(BJ)": -0.6, "rev-vdW-DF2": -0.92, "RPBE": -0.8}, {"member": "H", "r²SCAN+rVV10": 0.16, "HSE06-D3(BJ)": 0.2, "rev-vdW-DF2": 0.08, "RPBE": 0.12}], "agreement": {"margin": 0.03, "all methods but RPBE": {"on_each_member's_sign": {"agree": 2, "disagree": 0}, "on_each_pair's_order": {"agree": 1, "disagree": 0}}, "all methods": {"on_each_member's_sign": {"agree": 2, "disagree": 0}, "on_each_pair's_order": {"agree": 1, "disagree": 0}}, "HSE06-D3(BJ) against r²SCAN+rVV10": {"on_each_member's_sign": {"agree": 2, "disagree": 0}, "on_each_pair's_order": {"agree": 1, "disagree": 0}, "mean_difference": 0.11, "mean_absolute_difference_as_percent_of_the_mean_size": 23.4, "mean_absolute_difference_in_changes_between_members_as_percent_of_their_mean_size": 14.9}, "rev-vdW-DF2 against r²SCAN+rVV10": {"on_each_member's_sign": {"agree": 2, "disagree": 0}, "on_each_pair's_order": {"agree": 1, "disagree": 0}, "mean_difference": -0.11, "mean_absolute_difference_as_percent_of_the_mean_size": 23.4, "mean_absolute_difference_in_changes_between_members_as_percent_of_their_mean_size": 6.4}, "RPBE against r²SCAN+rVV10": {"on_each_member's_sign": {"agree": 2, "disagree": 0}, "on_each_pair's_order": {"agree": 1, "disagree": 0}, "mean_difference": -0.03, "mean_absolute_difference_as_percent_of_the_mean_size": 6.4, "mean_absolute_difference_in_changes_between_members_as_percent_of_their_mean_size": 2.1}}}, {"quantity": "the segregation energy from a deep layer to the lowest site in the second outermost layer of the atoms that it replaces, with any cover left in place, in eV", "methods_and_checks": ["Plane-wave PAW DFT on slabs in the DFT code, with no zero-point terms. The structures were relaxed with r²SCAN+rVV10, and any other method is a single point on those. This sort of step missed our check against measurements. Against 6 measured segregation enthalpies on Si(001) and Ge(001), r²SCAN+rVV10 was off by 0.29 eV on average (53% of their mean size), and too low in 4. On the same structures the error was 0.30 eV (53%) in HSE06-D3(BJ), 0.26 eV (47%) in rev-vdW-DF2, 0.28 eV (51%) in RPBE. Of 9 differences over 0.3 eV between those cases, r²SCAN+rVV10 had the right sign in 8, and was off by 0.39 eV (72%) on average. The references are all one laboratory's, from growth that may not have reached equilibrium, and no compound was checked. RPBE has no dispersion term, so can put a state that dispersion binds, as it does a large adsorbed molecule, far too high. The methods' agreement is therefore also counted without it. "], "members": [{"member": "Cl", "note": "Its own record lists a doubt.", "r²SCAN+rVV10": -0.05, "HSE06-D3(BJ)": 0.07, "rev-vdW-DF2": -0.16, "RPBE": -0.07}, {"member": "H", "r²SCAN+rVV10": 0.06, "HSE06-D3(BJ)": 0.07, "rev-vdW-DF2": 0.06, "RPBE": 0.06}], "agreement": {"margin": 0.03, "all methods but RPBE": {"on_each_member's_sign": {"agree": 1, "disagree": 1}, "on_each_pair's_order": {"agree": 0, "disagree": 0, "too_close_to_tell": 1}}, "all methods": {"on_each_member's_sign": {"agree": 1, "disagree": 1}, "on_each_pair's_order": {"agree": 0, "disagree": 0, "too_close_to_tell": 1}}, "HSE06-D3(BJ) against r²SCAN+rVV10": {"on_each_member's_sign": {"agree": 1, "disagree": 1}, "on_each_pair's_order": {"agree": 0, "disagree": 0, "too_close_to_tell": 1}, "mean_difference": 0.065, "mean_absolute_difference_as_percent_of_the_mean_size": 118.2, "mean_absolute_difference_in_changes_between_members_as_percent_of_their_mean_size": 100.0}, "rev-vdW-DF2 against r²SCAN+rVV10": {"on_each_member's_sign": {"agree": 2, "disagree": 0}, "on_each_pair's_order": {"agree": 1, "disagree": 0}, "mean_difference": -0.055, "mean_absolute_difference_as_percent_of_the_mean_size": 100.0, "mean_absolute_difference_in_changes_between_members_as_percent_of_their_mean_size": 100.0}, "RPBE against r²SCAN+rVV10": {"on_each_member's_sign": {"agree": 2, "disagree": 0}, "on_each_pair's_order": {"agree": 1, "disagree": 0}, "mean_difference": -0.01, "mean_absolute_difference_as_percent_of_the_mean_size": 18.2, "mean_absolute_difference_in_changes_between_members_as_percent_of_their_mean_size": 18.2}}}, {"quantity": "the segregation energy from a deep layer to a bare top site, whose covering atom goes to the gas as half a molecule, in eV", "methods_and_checks": ["Plane-wave PAW DFT on slabs in the DFT code, with no zero-point terms. The structures were relaxed with r²SCAN+rVV10, and any other method is a single point on those. This sort of step missed our check against measurements. Against 6 measured segregation enthalpies on Si(001) and Ge(001), r²SCAN+rVV10 was off by 0.29 eV on average (53% of their mean size), and too low in 4. On the same structures the error was 0.30 eV (53%) in HSE06-D3(BJ), 0.26 eV (47%) in rev-vdW-DF2, 0.28 eV (51%) in RPBE. Of 9 differences over 0.3 eV between those cases, r²SCAN+rVV10 had the right sign in 8, and was off by 0.39 eV (72%) on average. The references are all one laboratory's, from growth that may not have reached equilibrium, and no compound was checked. RPBE has no dispersion term, so can put a state that dispersion binds, as it does a large adsorbed molecule, far too high. The methods' agreement is therefore also counted without it. "], "members": [{"member": "Cl", "note": "Its own record lists a doubt.", "r²SCAN+rVV10": 1.07, "HSE06-D3(BJ)": 0.95, "rev-vdW-DF2": 0.65, "RPBE": 0.31}, {"member": "H", "r²SCAN+rVV10": 0.2, "HSE06-D3(BJ)": 0.03, "rev-vdW-DF2": 0.27, "RPBE": 0.25}], "agreement": {"margin": 0.03, "all methods but RPBE": {"on_each_member's_sign": {"agree": 1, "disagree": 0, "too_close_to_tell": 1}, "on_each_pair's_order": {"agree": 1, "disagree": 0}}, "all methods": {"on_each_member's_sign": {"agree": 1, "disagree": 0, "too_close_to_tell": 1}, "on_each_pair's_order": {"agree": 1, "disagree": 0}}, "HSE06-D3(BJ) against r²SCAN+rVV10": {"on_each_member's_sign": {"agree": 1, "disagree": 0, "too_close_to_tell": 1}, "on_each_pair's_order": {"agree": 1, "disagree": 0}, "mean_difference": -0.145, "mean_absolute_difference_as_percent_of_the_mean_size": 22.8, "mean_absolute_difference_in_changes_between_members_as_percent_of_their_mean_size": 5.7}, "rev-vdW-DF2 against r²SCAN+rVV10": {"on_each_member's_sign": {"agree": 2, "disagree": 0}, "on_each_pair's_order": {"agree": 1, "disagree": 0}, "mean_difference": -0.175, "mean_absolute_difference_as_percent_of_the_mean_size": 38.6, "mean_absolute_difference_in_changes_between_members_as_percent_of_their_mean_size": 56.3}, "RPBE against r²SCAN+rVV10": {"on_each_member's_sign": {"agree": 2, "disagree": 0}, "on_each_pair's_order": {"agree": 1, "disagree": 0}, "mean_difference": -0.355, "mean_absolute_difference_as_percent_of_the_mean_size": 63.8, "mean_absolute_difference_in_changes_between_members_as_percent_of_their_mean_size": 93.1}}}]}